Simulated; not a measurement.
{"material": "monolayer HfS₂ on Sc(0001)", "family": "contacts to monolayer semiconductors", "design": {"channel": "HfS2", "contact": "Sc", "face": null}, "system": "monolayer HfS₂ on Sc(0001)", "channel": "HfS₂", "contact": "Sc", "contact_structure": "hcp", "contact_face": "(0001)", "method": "One unstrained sheet on a slab of the contact, relaxed in r²SCAN+rVV10 by our DFT code, with 0.1 eV of Gaussian smearing, from a structure that the learned potential PET-MAD had chosen and relaxed. The free sheet's HSE06 band edges, with spin–orbit shifts from r²SCAN in VASP, are placed by the electrostatic potential at the sheet's innermost atoms. The values are the cells' weighted mean.", "check_against_measurements": {"summary": "Against published spectra of 18 monolayers on clean conductors (such as those of Bruix et al.), hole barriers were 0.20 eV off (root mean square, and 0.64 at worst), and the change from one channel to another 0.13 eV off, while three monolayer transistors' electron barriers (Xing et al. and Liu et al.) were 0.16 to 0.63 eV under the calculated ones. The change from one contact to another is much less sure: in those spectra it was 0.23 eV off, no better than predicting no change (0.20), and in devices, mostly of thicker flakes that were calculated as one sheet, it was 0.34 eV off against 0.42, a gain that rests on one laboratory's series, with only 5 of 14 large calculated changes measured at half their size or more. One more measured contact gave no result, as its relaxation didn't settle. A later comparison, with one spectrum each of MoSSe, WSSe, PtTe₂, phosphorene, arsenene and PbI₂ (such as that of Sakano et al.), was worse: their hole barriers were 0.38 eV off (0.73 for phosphorene), and a change of channel 0.41 eV, against 0.73 for predicting none. Beyond those, only the dichalcogenides of Mo and W, PtSe₂, InSe and GaSe were compared. The other properties, the metallic compounds and most of the other contacts weren't.", "properties": {"electron barrier": {"bar": "missed, with an error of 0.23 eV in a change of contact in spectra, against 0.20 for predicting no change, though it met the bar in devices and, over all the spectra, for a change of channel", "least_change_taken_as_resolved": "0.45 eV"}, "hole barrier": {"bar": "missed, with an error of 0.23 eV in a change of contact in spectra, against 0.20 for predicting no change, though it met the bar in devices and, over all the spectra, for a change of channel", "least_change_taken_as_resolved": "0.45 eV"}}, "failed": {"a barrier's change between two contacts, against spectra": "an error in a change of 0.23 eV, against a bar of 0.40 and 0.20 for predicting no change, though it beat that against devices"}}, "limits": "This is an ideal, clean and static contact to an undoped sheet, unlike a metal that is evaporated straight onto one. The free sheet's edges are moved rigidly, which leaves out the contact's screening of the gap and the mixing of their states. Barriers read from transistors can be far lower. Only pure Fe, Co and Ni have spin, and no charge density wave is looked for, though a contact's free top layer can relax into one. The sheet can shift one thin slab's work function by up to about 0.3 eV.", "caution": "Some of these results are doubtful; see the notes after them.", "definitions": "The electron barrier is the sheet's conduction edge less the Fermi level, and the hole barrier the Fermi level less its valence edge. The spacing is between the two facing planes of atoms. The work of separation parts the two without letting either relax.", "free_sheet": {"structure": "1T", "lattice_A": [3.633, 3.633], "ionisation_energy_eV": 6.946, "electron_affinity_eV": 4.893}, "values": {"electron_barrier_eV": 0.369, "hole_barrier_eV": 1.685, "work_function_of_slab_underside_eV": 3.617, "vacuum_level_change_on_adding_sheet_eV": 1.485, "rigid_work_of_separation_J_per_m2": 2.527, "spacing_between_outer_planes_A": 1.989}, "cells": [{"contact_thickness": "4 planes", "contact_strains": [0.0044, 0.0044], "area_A2": 182.91, "weight": 0.5, "values": {"electron_barrier_eV": 0.36, "hole_barrier_eV": 1.693, "work_function_of_slab_underside_eV": 3.614, "vacuum_level_change_on_adding_sheet_eV": 1.488, "rigid_work_of_separation_J_per_m2": 2.51, "spacing_between_outer_planes_A": 1.998}, "largest_force_eV_per_A": 0.032, "structure_from_learned_potential": {"cell_A": [[14.533, 0.0, 0.0], [-7.266, 12.586, 0.0], [0.0, 0.0, 26.76]], "symbols": ["Hf", "S", "S", "Hf", "S", "S", "Hf", "S", "S", "Hf", "S", "S", "Hf", "S", "S", "Hf", "S", "S", "Hf", "S", "S", "Hf", "S", "S", "Hf", "S", "S", "Hf", "S", "S", "Hf", "S", "S", "Hf", "S", "S", "Hf", "S", "S", "Hf", "S", "S", "Hf", "S", "S", "Hf", "S", "S", "Sc", "Sc", "Sc", "Sc", "Sc", "Sc", "Sc", "Sc", "Sc", "Sc", "Sc", "Sc", "Sc", "Sc", "Sc", "Sc", "Sc", "Sc", "Sc", "Sc", "Sc", "Sc", "Sc", "Sc", "Sc", "Sc", "Sc", "Sc", "Sc", "Sc", "Sc", "Sc", "Sc", "Sc", "Sc", "Sc", "Sc", "Sc", "Sc", "Sc", "Sc", "Sc", "Sc", "Sc", "Sc", "Sc", "Sc", "Sc", "Sc", "Sc", "Sc", "Sc", "Sc", "Sc", "Sc", "Sc", "Sc", "Sc", "Sc", "Sc", "Sc", "Sc", "Sc", "Sc", "Sc", "Sc", "Sc", "Sc", "Sc", "Sc", "Sc", "Sc", "Sc", "Sc", "Sc", "Sc"], "positions_A": [[3.527, 9.164, 18.112], [3.583, 11.23, 19.63], [5.535, 10.214, 16.702], [1.704, 12.267, 18.336], [1.747, 14.45, 19.643], [3.402, 13.259, 16.704], [-0.018, 15.539, 18.262], [-0.149, 17.632, 19.658], [1.685, 16.695, 16.61], [-1.997, 18.704, 18.249], [-1.944, 20.772, 19.633], [-0.164, 19.786, 16.662], [7.242, 9.242, 18.335], [7.199, 11.386, 19.63], [8.984, 10.177, 16.696], [5.346, 12.35, 18.22], [5.256, 14.436, 19.633], [7.106, 13.583, 16.706], [3.49, 15.524, 18.126], [3.517, 17.566, 19.623], [5.407, 16.574, 16.701], [1.679, 18.64, 18.267], [1.717, 20.704, 19.752], [3.581, 19.61, 16.763], [10.79, 9.145, 18.329], [10.775, 11.325, 19.616], [12.513, 10.243, 16.762], [9.021, 12.371, 18.116], [8.966, 14.414, 19.64], [10.941, 13.355, 16.608], [7.094, 15.547, 18.339], [7.192, 17.619, 19.754], [8.935, 16.45, 16.667], [5.394, 18.662, 18.325], [5.346, 20.738, 19.76], [7.213, 19.767, 16.768], [14.378, 9.236, 18.323], [14.394, 11.313, 19.747], [16.177, 10.294, 16.694], [12.625, 12.38, 18.263], [12.663, 14.464, 19.661], [14.543, 13.413, 16.666], [10.788, 15.399, 18.26], [10.794, 17.541, 19.658], [12.613, 16.539, 16.828], [9.004, 18.621, 18.277], [9.01, 20.753, 19.617], [10.678, 19.593, 16.608], [-4.097, 11.305, 14.897], [-3.857, 8.05, 14.505], [-1.041, 9.916, 14.501], [1.559, 12.053, 14.785], [-0.836, 6.551, 14.494], [1.902, 8.49, 14.885], [4.49, 10.62, 14.504], [-0.285, 3.225, 14.785], [2.324, 5.332, 14.636], [5.038, 7.282, 14.685], [7.523, 9.233, 14.777], [0.031, -0.1, 14.503], [2.644, 2.043, 14.679], [5.352, 3.974, 14.38], [8.047, 5.91, 14.635], [5.685, 0.676, 14.639], [8.376, 2.593, 14.668], [10.995, 4.709, 14.9], [11.543, 1.398, 14.507], [-2.295, 11.482, 12.102], [-1.912, 8.17, 12.102], [0.765, 10.157, 12.102], [3.442, 12.144, 12.102], [1.147, 6.845, 12.102], [3.824, 8.832, 12.102], [6.502, 10.82, 12.102], [1.53, 3.533, 12.102], [4.207, 5.52, 12.102], [6.884, 7.507, 12.102], [-4.972, 9.495, 12.102], [1.912, 0.221, 12.102], [4.589, 2.208, 12.102], [7.266, 4.195, 12.102], [9.944, 6.182, 12.102], [7.649, 0.883, 12.102], [10.326, 2.87, 12.102], [-1.53, 4.858, 12.102], [13.386, 1.546, 12.102], [-4.207, 11.261, 9.514], [-3.824, 7.949, 9.514], [-1.147, 9.936, 9.514], [1.53, 11.924, 9.514], [-0.765, 6.624, 9.514], [1.912, 8.611, 9.514], [4.589, 10.599, 9.514], [-0.382, 3.312, 9.514], [2.295, 5.299, 9.514], [4.972, 7.287, 9.514], [7.649, 9.274, 9.514], [0.0, 0.0, 9.514], [2.677, 1.987, 9.514], [5.354, 3.974, 9.514], [8.031, 5.962, 9.514], [5.737, 0.662, 9.514], [8.414, 2.65, 9.514], [11.091, 4.637, 9.514], [11.473, 1.325, 9.514], [-2.295, 11.482, 7.0], [-1.912, 8.17, 7.0], [0.765, 10.157, 7.0], [3.442, 12.144, 7.0], [1.147, 6.845, 7.0], [3.824, 8.832, 7.0], [6.502, 10.82, 7.0], [1.53, 3.533, 7.0], [4.207, 5.52, 7.0], [6.884, 7.507, 7.0], [-4.972, 9.495, 7.0], [1.912, 0.221, 7.0], [4.589, 2.208, 7.0], [7.266, 4.195, 7.0], [9.944, 6.182, 7.0], [7.649, 0.883, 7.0], [10.326, 2.87, 7.0], [-1.53, 4.858, 7.0], [13.386, 1.546, 7.0]]}, "structure_after_dft": {"cell_A": [[14.533, 0.0, 0.0], [-7.266, 12.586, 0.0], [0.0, 0.0, 26.76]], "symbols": ["Hf", "S", "S", "Hf", "S", "S", "Hf", "S", "S", "Hf", "S", "S", "Hf", "S", "S", "Hf", "S", "S", "Hf", "S", "S", "Hf", "S", "S", "Hf", "S", "S", "Hf", "S", "S", "Hf", "S", "S", "Hf", "S", "S", "Hf", "S", "S", "Hf", "S", "S", "Hf", "S", "S", "Hf", "S", "S", "Sc", "Sc", "Sc", "Sc", "Sc", "Sc", "Sc", "Sc", "Sc", "Sc", "Sc", "Sc", "Sc", "Sc", "Sc", "Sc", "Sc", "Sc", "Sc", "Sc", "Sc", "Sc", "Sc", "Sc", "Sc", "Sc", "Sc", "Sc", "Sc", "Sc", "Sc", "Sc", "Sc", "Sc", "Sc", "Sc", "Sc", "Sc", "Sc", "Sc", "Sc", "Sc", "Sc", "Sc", "Sc", "Sc", "Sc", "Sc", "Sc", "Sc", "Sc", "Sc", "Sc", "Sc", "Sc", "Sc", "Sc", "Sc", "Sc", "Sc", "Sc", "Sc", "Sc", "Sc", "Sc", "Sc", "Sc", "Sc", "Sc", "Sc", "Sc", "Sc", "Sc", "Sc", "Sc", "Sc"], "positions_A": [[3.48, 9.119, 18.016], [3.559, 11.213, 19.619], [5.551, 10.265, 16.72], [1.692, 12.239, 18.358], [1.772, 14.438, 19.582], [3.44, 13.212, 16.716], [0.04, 15.569, 18.216], [-0.16, 17.656, 19.597], [1.649, 16.717, 16.562], [-2.056, 18.733, 18.207], [-1.945, 20.796, 19.58], [-0.178, 19.797, 16.63], [7.268, 9.245, 18.361], [7.221, 11.373, 19.624], [8.966, 10.159, 16.686], [5.346, 12.35, 18.307], [5.251, 14.464, 19.621], [7.048, 13.567, 16.722], [3.479, 15.581, 18.017], [3.535, 17.567, 19.595], [5.436, 16.574, 16.679], [1.724, 18.586, 18.213], [1.723, 20.681, 19.718], [3.585, 19.646, 16.748], [10.804, 9.142, 18.296], [10.772, 11.304, 19.595], [12.532, 10.21, 16.748], [9.079, 12.35, 18.025], [8.937, 14.402, 19.584], [10.967, 13.373, 16.56], [7.069, 15.571, 18.358], [7.204, 17.639, 19.708], [8.93, 16.431, 16.629], [5.379, 18.673, 18.28], [5.347, 20.734, 19.75], [7.172, 19.773, 16.747], [14.374, 9.222, 18.291], [14.37, 11.318, 19.711], [16.165, 10.316, 16.681], [12.553, 12.363, 18.2], [12.694, 14.456, 19.596], [14.556, 13.415, 16.628], [10.788, 15.329, 18.218], [10.768, 17.519, 19.593], [12.61, 16.539, 16.844], [9.024, 18.684, 18.208], [8.996, 20.761, 19.593], [10.682, 19.558, 16.557], [-3.994, 11.282, 15.056], [-3.847, 8.047, 14.477], [-1.047, 9.909, 14.478], [1.555, 12.061, 14.768], [-0.84, 6.55, 14.472], [1.828, 8.404, 15.045], [4.494, 10.616, 14.526], [-0.271, 3.213, 14.764], [2.331, 5.335, 14.647], [5.046, 7.289, 14.708], [7.512, 9.222, 14.765], [0.032, -0.092, 14.523], [2.64, 2.056, 14.702], [5.355, 3.977, 14.424], [8.046, 5.904, 14.644], [5.674, 0.677, 14.645], [8.369, 2.579, 14.7], [10.952, 4.803, 15.058], [11.534, 1.4, 14.53], [-2.295, 11.482, 12.115], [-1.912, 8.17, 12.115], [0.765, 10.157, 12.115], [3.442, 12.144, 12.115], [1.147, 6.845, 12.115], [3.824, 8.832, 12.115], [6.502, 10.82, 12.115], [1.53, 3.533, 12.115], [4.207, 5.52, 12.115], [6.884, 7.507, 12.115], [-4.972, 9.495, 12.115], [1.912, 0.221, 12.115], [4.589, 2.208, 12.115], [7.266, 4.195, 12.115], [9.944, 6.182, 12.115], [7.649, 0.883, 12.115], [10.326, 2.87, 12.115], [-1.53, 4.858, 12.115], [13.386, 1.546, 12.115], [-4.207, 11.261, 9.521], [-3.824, 7.949, 9.521], [-1.147, 9.936, 9.521], [1.53, 11.924, 9.521], [-0.765, 6.624, 9.521], [1.912, 8.611, 9.521], [4.589, 10.599, 9.521], [-0.382, 3.312, 9.521], [2.295, 5.299, 9.521], [4.972, 7.287, 9.521], [7.649, 9.274, 9.521], [0.0, 0.0, 9.521], [2.677, 1.987, 9.521], [5.354, 3.974, 9.521], [8.031, 5.962, 9.521], [5.737, 0.662, 9.521], [8.414, 2.65, 9.521], [11.091, 4.637, 9.521], [11.473, 1.325, 9.521], [-2.295, 11.482, 7.01], [-1.912, 8.17, 7.01], [0.765, 10.157, 7.01], [3.442, 12.144, 7.01], [1.147, 6.845, 7.01], [3.824, 8.832, 7.01], [6.502, 10.82, 7.01], [1.53, 3.533, 7.01], [4.207, 5.52, 7.01], [6.884, 7.507, 7.01], [-4.972, 9.495, 7.01], [1.912, 0.221, 7.01], [4.589, 2.208, 7.01], [7.266, 4.195, 7.01], [9.944, 6.182, 7.01], [7.649, 0.883, 7.01], [10.326, 2.87, 7.01], [-1.53, 4.858, 7.01], [13.386, 1.546, 7.01]]}}, {"contact_thickness": "5 planes", "contact_strains": [0.0044, 0.0044], "area_A2": 182.91, "weight": 0.5, "values": {"electron_barrier_eV": 0.377, "hole_barrier_eV": 1.676, "work_function_of_slab_underside_eV": 3.621, "vacuum_level_change_on_adding_sheet_eV": 1.481, "rigid_work_of_separation_J_per_m2": 2.544, "spacing_between_outer_planes_A": 1.981}, "largest_force_eV_per_A": 0.034, "structure_from_learned_potential": {"cell_A": [[14.533, 0.0, 0.0], [-7.266, 12.586, 0.0], [0.0, 0.0, 29.429]], "symbols": ["Hf", "S", "S", "Hf", "S", "S", "Hf", "S", "S", "Hf", "S", "S", "Hf", "S", "S", "Hf", "S", "S", "Hf", "S", "S", "Hf", "S", "S", "Hf", "S", "S", "Hf", "S", "S", "Hf", "S", "S", "Hf", "S", "S", "Hf", "S", "S", "Hf", "S", "S", "Hf", "S", "S", "Hf", "S", "S", "Sc", "Sc", "Sc", "Sc", "Sc", "Sc", "Sc", "Sc", "Sc", "Sc", "Sc", "Sc", "Sc", "Sc", "Sc", "Sc", "Sc", "Sc", "Sc", "Sc", "Sc", "Sc", "Sc", "Sc", "Sc", "Sc", "Sc", "Sc", "Sc", "Sc", "Sc", "Sc", "Sc", "Sc", "Sc", "Sc", "Sc", "Sc", "Sc", "Sc", "Sc", "Sc", "Sc", "Sc", "Sc", "Sc", "Sc", "Sc", "Sc", "Sc", "Sc", "Sc", "Sc", "Sc", "Sc", "Sc", "Sc", "Sc", "Sc", "Sc", "Sc", "Sc", "Sc", "Sc", "Sc", "Sc", "Sc", "Sc", "Sc", "Sc", "Sc", "Sc", "Sc", "Sc", "Sc", "Sc", "Sc", "Sc", "Sc", "Sc", "Sc", "Sc", "Sc", "Sc", "Sc", "Sc", "Sc", "Sc", "Sc", "Sc", "Sc", "Sc", "Sc", "Sc", "Sc"], "positions_A": [[5.057, 8.014, 21.009], [5.087, 10.243, 22.257], [6.695, 9.084, 19.369], [3.304, 11.289, 20.848], [3.198, 13.376, 22.303], [5.11, 12.402, 19.239], [1.313, 14.481, 20.965], [1.413, 16.545, 22.355], [3.186, 15.472, 19.313], [-0.42, 17.507, 20.87], [-0.366, 19.592, 22.359], [1.508, 18.591, 19.418], [8.616, 8.139, 20.905], [8.618, 10.237, 22.296], [10.362, 9.301, 19.308], [6.868, 11.305, 20.786], [6.905, 13.366, 22.258], [8.8, 12.427, 19.29], [5.025, 14.368, 20.932], [5.074, 16.498, 22.332], [6.843, 15.46, 19.458], [3.282, 17.578, 20.978], [3.241, 19.729, 22.267], [4.908, 18.614, 19.276], [12.294, 8.154, 20.754], [12.312, 10.198, 22.272], [14.294, 9.095, 19.306], [10.461, 11.279, 20.939], [10.513, 13.402, 22.301], [12.249, 12.153, 19.284], [8.756, 14.517, 20.919], [8.616, 16.584, 22.336], [10.47, 15.683, 19.294], [6.817, 17.649, 20.874], [6.818, 19.732, 22.255], [8.629, 18.747, 19.34], [16.009, 8.202, 20.972], [15.988, 10.308, 22.319], [17.856, 9.137, 19.346], [14.126, 11.224, 20.88], [14.037, 13.346, 22.265], [15.939, 12.408, 19.445], [12.272, 14.43, 20.768], [12.283, 16.484, 22.252], [14.12, 15.371, 19.273], [10.432, 17.619, 20.939], [10.474, 19.67, 22.428], [12.317, 18.583, 19.374], [-4.165, 11.272, 17.45], [-3.778, 7.826, 17.302], [-1.222, 10.03, 17.229], [1.542, 11.894, 17.051], [-0.682, 6.674, 17.472], [1.816, 8.564, 17.354], [4.605, 10.586, 17.446], [-0.39, 3.332, 17.048], [2.367, 5.198, 17.23], [4.974, 7.449, 17.301], [7.759, 9.302, 17.156], [-0.097, 0.008, 17.315], [2.613, 1.861, 17.223], [5.282, 3.985, 17.619], [7.959, 5.958, 17.092], [5.806, 0.783, 17.236], [8.507, 2.625, 17.326], [11.043, 4.626, 17.35], [11.466, 1.352, 17.325], [-2.295, 11.482, 14.745], [-1.912, 8.17, 14.745], [0.765, 10.157, 14.745], [3.442, 12.144, 14.745], [1.147, 6.845, 14.745], [3.824, 8.832, 14.745], [6.502, 10.82, 14.745], [1.53, 3.533, 14.745], [4.207, 5.52, 14.745], [6.884, 7.507, 14.745], [-4.972, 9.495, 14.745], [1.912, 0.221, 14.745], [4.589, 2.208, 14.745], [7.266, 4.195, 14.745], [9.944, 6.182, 14.745], [7.649, 0.883, 14.745], [10.326, 2.87, 14.745], [-1.53, 4.858, 14.745], [13.386, 1.546, 14.745], [-4.207, 11.261, 12.125], [-3.824, 7.949, 12.125], [-1.147, 9.936, 12.125], [1.53, 11.924, 12.125], [-0.765, 6.624, 12.125], [1.912, 8.611, 12.125], [4.589, 10.599, 12.125], [-0.382, 3.312, 12.125], [2.295, 5.299, 12.125], [4.972, 7.287, 12.125], [7.649, 9.274, 12.125], [0.0, 0.0, 12.125], [2.677, 1.987, 12.125], [5.354, 3.974, 12.125], [8.031, 5.962, 12.125], [5.737, 0.662, 12.125], [8.414, 2.65, 12.125], [11.091, 4.637, 12.125], [11.473, 1.325, 12.125], [-2.295, 11.482, 9.516], [-1.912, 8.17, 9.516], [0.765, 10.157, 9.516], [3.442, 12.144, 9.516], [1.147, 6.845, 9.516], [3.824, 8.832, 9.516], [6.502, 10.82, 9.516], [1.53, 3.533, 9.516], [4.207, 5.52, 9.516], [6.884, 7.507, 9.516], [-4.972, 9.495, 9.516], [1.912, 0.221, 9.516], [4.589, 2.208, 9.516], [7.266, 4.195, 9.516], [9.944, 6.182, 9.516], [7.649, 0.883, 9.516], [10.326, 2.87, 9.516], [-1.53, 4.858, 9.516], [13.386, 1.546, 9.516], [-4.207, 11.261, 7.0], [-3.824, 7.949, 7.0], [-1.147, 9.936, 7.0], [1.53, 11.924, 7.0], [-0.765, 6.624, 7.0], [1.912, 8.611, 7.0], [4.589, 10.599, 7.0], [-0.382, 3.312, 7.0], [2.295, 5.299, 7.0], [4.972, 7.287, 7.0], [7.649, 9.274, 7.0], [0.0, 0.0, 7.0], [2.677, 1.987, 7.0], [5.354, 3.974, 7.0], [8.031, 5.962, 7.0], [5.737, 0.662, 7.0], [8.414, 2.65, 7.0], [11.091, 4.637, 7.0], [11.473, 1.325, 7.0]]}, "structure_after_dft": {"cell_A": [[14.533, 0.0, 0.0], [-7.266, 12.586, 0.0], [0.0, 0.0, 29.429]], "symbols": ["Hf", "S", "S", "Hf", "S", "S", "Hf", "S", "S", "Hf", "S", "S", "Hf", "S", "S", "Hf", "S", "S", "Hf", "S", "S", "Hf", "S", "S", "Hf", "S", "S", "Hf", "S", "S", "Hf", "S", "S", "Hf", "S", "S", "Hf", "S", "S", "Hf", "S", "S", "Hf", "S", "S", "Hf", "S", "S", "Sc", "Sc", "Sc", "Sc", "Sc", "Sc", "Sc", "Sc", "Sc", "Sc", "Sc", "Sc", "Sc", "Sc", "Sc", "Sc", "Sc", "Sc", "Sc", "Sc", "Sc", "Sc", "Sc", "Sc", "Sc", "Sc", "Sc", "Sc", "Sc", "Sc", "Sc", "Sc", "Sc", "Sc", "Sc", "Sc", "Sc", "Sc", "Sc", "Sc", "Sc", "Sc", "Sc", "Sc", "Sc", "Sc", "Sc", "Sc", "Sc", "Sc", "Sc", "Sc", "Sc", "Sc", "Sc", "Sc", "Sc", "Sc", "Sc", "Sc", "Sc", "Sc", "Sc", "Sc", "Sc", "Sc", "Sc", "Sc", "Sc", "Sc", "Sc", "Sc", "Sc", "Sc", "Sc", "Sc", "Sc", "Sc", "Sc", "Sc", "Sc", "Sc", "Sc", "Sc", "Sc", "Sc", "Sc", "Sc", "Sc", "Sc", "Sc", "Sc", "Sc", "Sc", "Sc"], "positions_A": [[4.98, 8.039, 20.975], [5.024, 10.249, 22.173], [6.599, 9.003, 19.278], [3.306, 11.289, 20.68], [3.091, 13.375, 22.18], [5.046, 12.437, 19.136], [1.189, 14.516, 20.897], [1.356, 16.594, 22.212], [3.126, 15.469, 19.227], [-0.559, 17.465, 20.724], [-0.447, 19.578, 22.271], [1.416, 18.63, 19.374], [8.533, 8.155, 20.866], [8.548, 10.264, 22.188], [10.232, 9.305, 19.217], [6.74, 11.28, 20.596], [6.85, 13.319, 22.176], [8.769, 12.447, 19.214], [4.968, 14.274, 20.856], [5.008, 16.474, 22.186], [6.795, 15.415, 19.401], [3.278, 17.645, 20.887], [3.18, 19.769, 22.17], [4.818, 18.608, 19.148], [12.256, 8.115, 20.566], [12.229, 10.179, 22.17], [14.306, 9.116, 19.239], [10.405, 11.269, 20.885], [10.471, 13.384, 22.199], [12.211, 12.115, 19.209], [8.677, 14.496, 20.895], [8.491, 16.575, 22.263], [10.341, 15.721, 19.265], [6.709, 17.713, 20.702], [6.731, 19.734, 22.173], [8.612, 18.748, 19.32], [15.921, 8.197, 20.959], [15.941, 10.323, 22.231], [17.772, 9.108, 19.318], [14.06, 11.214, 20.847], [13.95, 13.346, 22.184], [15.819, 12.426, 19.385], [12.225, 14.469, 20.611], [12.21, 16.465, 22.19], [14.08, 15.367, 19.168], [10.344, 17.594, 20.948], [10.401, 19.673, 22.397], [12.151, 18.591, 19.343], [-4.181, 11.283, 17.38], [-3.742, 7.768, 17.322], [-1.206, 10.06, 17.183], [1.577, 11.872, 17.041], [-0.663, 6.82, 17.618], [1.85, 8.611, 17.259], [4.761, 10.472, 17.621], [-0.389, 3.396, 17.042], [2.337, 5.214, 17.213], [5.015, 7.382, 17.232], [7.796, 9.267, 17.145], [-0.15, 0.026, 17.307], [2.587, 1.879, 17.193], [5.182, 3.954, 17.663], [7.97, 5.94, 17.048], [5.838, 0.817, 17.256], [8.526, 2.576, 17.292], [11.001, 4.593, 17.295], [11.476, 1.395, 17.286], [-2.295, 11.482, 14.725], [-1.912, 8.17, 14.725], [0.765, 10.157, 14.725], [3.442, 12.144, 14.725], [1.147, 6.845, 14.725], [3.824, 8.832, 14.725], [6.502, 10.82, 14.725], [1.53, 3.533, 14.725], [4.207, 5.52, 14.725], [6.884, 7.507, 14.725], [-4.972, 9.495, 14.725], [1.912, 0.221, 14.725], [4.589, 2.208, 14.725], [7.266, 4.195, 14.725], [9.944, 6.182, 14.725], [7.649, 0.883, 14.725], [10.326, 2.87, 14.725], [-1.53, 4.858, 14.725], [13.386, 1.546, 14.725], [-4.207, 11.261, 12.147], [-3.824, 7.949, 12.147], [-1.147, 9.936, 12.147], [1.53, 11.924, 12.147], [-0.765, 6.624, 12.147], [1.912, 8.611, 12.147], [4.589, 10.599, 12.147], [-0.382, 3.312, 12.147], [2.295, 5.299, 12.147], [4.972, 7.287, 12.147], [7.649, 9.274, 12.147], [0.0, 0.0, 12.147], [2.677, 1.987, 12.147], [5.354, 3.974, 12.147], [8.031, 5.962, 12.147], [5.737, 0.662, 12.147], [8.414, 2.65, 12.147], [11.091, 4.637, 12.147], [11.473, 1.325, 12.147], [-2.295, 11.482, 9.544], [-1.912, 8.17, 9.544], [0.765, 10.157, 9.544], [3.442, 12.144, 9.544], [1.147, 6.845, 9.544], [3.824, 8.832, 9.544], [6.502, 10.82, 9.544], [1.53, 3.533, 9.544], [4.207, 5.52, 9.544], [6.884, 7.507, 9.544], [-4.972, 9.495, 9.544], [1.912, 0.221, 9.544], [4.589, 2.208, 9.544], [7.266, 4.195, 9.544], [9.944, 6.182, 9.544], [7.649, 0.883, 9.544], [10.326, 2.87, 9.544], [-1.53, 4.858, 9.544], [13.386, 1.546, 9.544], [-4.207, 11.261, 7.039], [-3.824, 7.949, 7.039], [-1.147, 9.936, 7.039], [1.53, 11.924, 7.039], [-0.765, 6.624, 7.039], [1.912, 8.611, 7.039], [4.589, 10.599, 7.039], [-0.382, 3.312, 7.039], [2.295, 5.299, 7.039], [4.972, 7.287, 7.039], [7.649, 9.274, 7.039], [0.0, 0.0, 7.039], [2.677, 1.987, 7.039], [5.354, 3.974, 7.039], [8.031, 5.962, 7.039], [5.737, 0.662, 7.039], [8.414, 2.65, 7.039], [11.091, 4.637, 7.039], [11.473, 1.325, 7.039]]}}], "notes_on_the_results": {"notes": ["in the first cell, the contact's top atoms have rearranged, by up to 0.44 Å over the learned potential's relaxation and DFT's, while the slab's underside was held flat, so the barriers and the step in the vacuum level include any change that this makes in the contact", "in the second cell, the contact's top atoms have rearranged, by up to 0.42 Å over the learned potential's relaxation and DFT's, while the slab's underside was held flat, so the barriers and the step in the vacuum level include any change that this makes in the contact", "the sheet is bound by over 2 J/m², so mixed states probably fill its gap, and the barriers only say where the free sheet's edges would lie"]}, "run_times": ["starting structure from the learned potential PET-MAD, 2 runs (124 to 143 atoms): 52 to 219 s each on 16 vCPUs (AMD EPYC).", "r²SCAN+rVV10 relaxation in our DFT code, 2 runs (124 to 143 atoms): 539 to 3,485 s each on 60 vCPUs (AMD EPYC, Intel Xeon).", "r²SCAN+rVV10 single point in our DFT code, 2 runs (124 to 143 atoms): 162 to 300 s each on 60 vCPUs (AMD EPYC).", "r²SCAN+rVV10 single points on the whole and its two parts in our DFT code, 2 runs (124 to 143 atoms): 294 to 899 s each on 60 vCPUs (AMD EPYC, Intel Xeon)."]}